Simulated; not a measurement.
{"formula": "Sc4RhPd2In", "space_group": "R-3m", "property": "optical response and colour of a metal", "method": {"name": "r²SCAN", "program": "dft", "known_error": "In our tests on 21 metals, its reflectance near 633 nm missed the measured one by 4 percentage points in the median, but by 19 to 28 in copper, TiN and AuAl₂, and in an earlier test by 38 in VN."}, "notes": ["The spectrum is that of independent particles, without local fields or spin–orbit coupling. The free electrons' damping isn't calculated, but taken as 0.1 eV. The transitions between bands are smeared by 0.1 eV, and their lifetimes, which would smooth peaks and dips, are left out.", "A reflectance is a flat surface's at normal incidence, and the colour is that of its mirror reflection in daylight. They and ε are means over polarisations. The film is free-standing and has that mean ε, and the sunlight is AM1.5G. The sphere is far smaller than the wavelength, and a value for a range is a mean over photon energy. The dip is the lowest clear local minimum from 390 to 750 nm, and its place is only rough.", "The lowest plasmon is taken as the first energy at which ε₁ rises through zero with an ε₂ under 2, or under 5 if that zero is sharp. The strongest peak of energy loss can lie far higher. Over 8 eV ε₁ often grazes zero, so the plasmon can be many eV wide, and another zero could have counted. Its energy hasn't been tested against measurement."], "values": {"unscreened_plasma_energy_of_free_electrons_eV": 3.75, "least_unscreened_plasma_energy_over_polarisations_eV": 3.56, "polarisation_of_plasmon_and_onset": "none, as they are those of the mean ε", "lowest_plasmon_eV": 12.35, "interband_onset_eV": null, "reflectance_percent": {"450 nm": 33, "550 nm": 39, "633 nm": 46, "650 nm": 48}, "permittivity_at_633_nm": {"ε1": -1.8, "ε2": 9.1}, "dip_in_reflectance": {"wavelength_nm": 440, "reflectance_percent": 33}, "interband_ε2": {"0.5 eV": 110, "0.75 eV": 52, "1 eV": 25, "1.25 eV": 14, "1.5 eV": 9.4, "2 eV": 8.9, "3 eV": 8.4, "5 eV": 11}, "plasmonic_quality_−ε1/ε2_at_633_nm": 0.2, "colour_CIELAB": {"L*": 69, "a*": 4, "b*": 8, "C*": 9}, "sunlight_absorbed_by_an_opaque_piece_percent": 41, "daylight_through_a_10_nm_film_percent": 45, "width_of_hyperbolic_range_eV": 0.0, "absorption_of_a_small_sphere_in_water_um2_per_um3": {"400 to 700 nm": 23, "700 to 1350 nm": 7.8}, "mean_interband_ε2_from_800_to_2500_nm": 36}, "structure": {"cell": {"a": 4.731, "c": 23.113}, "sites": [["Sc", "6c", 0, 0, 0.1156], ["Sc", "6c", 0, 0, 0.3683], ["Rh", "3a", 0, 0, 0], ["Pd", "6c", 0, 0, 0.2448], ["In", "3b", 0, 0, 0.5]], "relaxed_in": "r²SCAN", "starting_structure": "a calculated one from the Alexandria database"}, "ground_state": {"method": "r²SCAN", "program": "dft", "energy_above_hull_meV_per_atom": 41, "magnetic_order": "none"}, "notes_on_the_results": {"notes": ["The free electrons' plasma energy is 3.75 eV (3.8 across c and 3.6 along c). The mean ε₁ first rises through zero at 2.25 eV, but with an ε₂ of 8.4 that is too damped to count as a plasmon. The lowest zero that is sharp, or has little loss, is the plasmon at 12.35 eV.", "Up to 8 eV, the mean ε₂ of the transitions between bands has a local peak of 14 at 4.2 eV. It is already over 1 at 0.3 eV, the lowest energy that is looked at, so no onset is given. A clear window, in which it stays under 1 just above the plasmon, is looked for only where the plasmon lies under 5 eV.", "At 633 nm, depending on the polarisation, it reflects 45% across c and 48% along c, a contrast of 3 points.", "Between 0.5 and 5 eV, a small sphere of it in water absorbs with its most prominent peak at 2.24 eV, where its cross-section for each volume is 25 μm² per μm³ and ε is −0.07 + 7.0i. By 5 eV that cross-section has risen further, to 44. The sphere's plasmon needs ε₁ near −3.5 and a small ε₂.", "From 4.35 eV to 4.94 eV, ε₁ is negative for one polarisation and positive for another. But to count as hyperbolic it has to be larger in size than ε₂ in both, and no such range is 0.05 eV wide. Within that stretch it comes nearest at 4.76 eV, where ε is 0.89 + 11i across c and −1.7 + 11i along c."]}, "run_times": {"this_property": ["r²SCAN single point with independent-particle optics (8 atoms, 500 k-points, 135 bands, k·p interpolation between the k-points): 49 s on 4 vCPUs (AMD EPYC)."]}}